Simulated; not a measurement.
{"formula": "Tb4CoCd", "space_group": "F-43m", "property": "electron–phonon coupling and superconductivity", "method": {"name": "Harmonic phonons and their coupling to the electrons by linear response in r²SCAN, without spin–orbit coupling, and then the isotropic Eliashberg equations, with an assumed μ* of 0.13, the conventional value (arXiv:cond-mat/9604124), which we take at the phonons' root mean square energy", "program": "our DFT code", "known_error": "In our tests on 39 superconductors it gave 0.3 to 5.5 times the measured transition temperature, and typically 1.3 times, on 20 its λ was typically 1.5 times the value inferred from experiment, and a few metals that hardly superconduct, or don't, got transitions of up to 12 K, but no crystal in those tests has 4f moments."}, "notes": ["The mesh of phonons stands for a supercell 13 Å wide. The electrons' smearing of 0.4 eV, with which the phonons were calculated, can hide a weak charge-density wave. For the sums over the Fermi surface, the phonons and their coupling were interpolated onto a much denser mesh.", "Spin fluctuations are left out, and if they are strong here they would lower the transition, or remove it. The 4f moments of Tb, which would break the pairs and could remove any transition, are left out.", "Our own script gets the gap at 0 K, which is Δ and not 2Δ, from the isotropic transition by Mitrović's fit, the coherence length from that gap, and the penetration depth from λ and the plasma energy, as means over directions for a crystal without defects.", "The remaining notes are on the crystal's structure and ground state.", "Tb is calculated as trivalent, with its 4f electrons held in the core, so their moment and levels are left out. Its PAW file is pslibrary's, regenerated with an added f projector that was set by agreement with VASP."], "caution": "Some of these results are doubtful; see the notes after them.", "structure": {"cell": {"a": 13.395}, "sites": [["Tb", "16e", 0.0965, 0.0965, 0.0965], ["Tb", "24f", 0.3109, 0, 0], ["Tb", "24g", 0.5613, 0.25, 0.25], ["Co", "16e", 0.8905, 0.8905, 0.8905], ["Cd", "16e", 0.3297, 0.3297, 0.3297]], "relaxed_in": "r²SCAN", "starting_structure": "a calculated one from the Materials Project"}, "values": {"electron_phonon_coupling_lambda": 0.5, "lambda_by_the_element_that_moves": {"Tb": 0.37, "Co": 0.06, "Cd": 0.06}, "three_lowest_branches_share_of_lambda_percent": 11, "most_strongly_coupled_share_of_the_zone_that_gives_half_of_lambda_percent": 48, "superconducting_temperature_without_4f_moments_K": 0.64, "superconducting_temperature_at_other_mu_star_without_4f_moments_K": {"0.10": 1.1, "0.16": 0.32}, "superconducting_temperature_anisotropic_without_4f_moments_K": 0.64, "superconducting_temperature_by_mcmillans_formula_without_4f_moments_K": 0.73, "superconducting_temperature_by_allen_and_dynes_formula_without_4f_moments_K": 0.74, "superconducting_gap_without_4f_moments_meV": 0.097, "london_penetration_depth_without_4f_moments_nm": 130, "coherence_length_without_4f_moments_nm": 330, "sommerfeld_coefficient_with_phonon_enhancement_mJ_per_K2_per_mol_of_formula_units": 14, "states_of_both_spins_at_fermi_level_per_eV_per_atom": 0.66, "plasma_energy_eV": 1.9, "root_mean_square_fermi_speed_1e6_m_per_s": 0.23, "coupling_weighted_logarithmic_mean_phonon_energy_meV": 8.8, "coupling_weighted_root_mean_square_phonon_energy_meV": 10, "lambda_times_mean_square_phonon_energy_meV2": 55, "phonon_energy_below_which_half_of_lambda_lies_meV": 8.7, "highest_phonon_energy_meV": 22}, "ground_state": {"method": "r²SCAN", "program": "our DFT code", "energy_above_hull_meV_per_atom": 0, "magnetic_order_without_4f_moments": "none"}, "notes_on_the_results": {"notes": ["The anisotropic transition temperature is from equations that let the gap vary over the Fermi surface, and follow the density of states away from the Fermi level. At a quarter of that temperature, the middle 90% of the states at the Fermi level have gaps of 0.083 to 0.106 meV, a spread of 24% of their mean. With a transition under 1 K, that spread is unsure, and isn't among the values.", "With an eighth of the points on the mesh for the Fermi surface, λ comes out 22% higher, and the transition 0.9 K higher. That is usually mostly the coarser mesh's own error, and no error bar. The density of states on the mesh for the Fermi surface is 5% above the converged one, so λ is probably about as much too high. The figure that is given for the states at the Fermi level is the converged one, and not the mesh's. The phonons' own mesh wasn't refined. At q = (0.5, 0.5, 0.5) in the reciprocal axes of the cell that is given, where a distortion would double the primitive cell, the phonons are merely interpolated, so an instability there could be missed."]}, "run_times": {"this_property": ["Our DFT code, r²SCAN single point (24 atoms, 16 k-points): 20 s on 4 vCPUs (Intel Xeon).", "Our DFT code, r²SCAN single point (24 atoms, 6×6×6 k-mesh): 72 s on 16 vCPUs (Intel Xeon).", "Our DFT code, r²SCAN relaxation (24 atoms, 4×4×4 k-mesh, 2 steps): 24 s on 16 vCPUs (Intel Xeon).", "Our DFT code, r²SCAN DFPT electron–phonon coupling with its ground state, Boltzmann resistivity and Eliashberg equations (24 atoms, 32 k-points, 4-point q-mesh, 864-point fine k- and q-mesh): 8.1 h on 60 vCPUs (Intel Xeon).", "Together these used 489 vCPU-hours."]}}